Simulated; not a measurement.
{"formula": "MnFe3Sn2(PO4)6", "space_group": "R3", "property": "orbital make-up of the electronic states", "method": {"name": "r²SCAN+U (U = 1.7 eV on Mn and 2.5 eV on Fe), with Löwdin's projections of the states", "program": "our DFT code", "known_error": "In our tests on eleven compounds of Cr to Ni, VASP's U, which acts on other orbitals than our DFT code's, gave the d states 1 to 9 points more of the valence edge, in one made the lowest empty state another band's, and moved the d states' centre up by up to 0.4 eV and the anion's p down by up to 0.6 in the five where those were compared, while another choice of orbitals often changes a share by 10 to 60% of itself."}, "notes": ["Our DFT code projects the states on free atoms' orbitals, made orthogonal by Löwdin's method, and our own script averages over energy, so counts and shares are approximate.", "A shell's centre is the mean energy of the middle 80% of its filled states, over all its element's atoms, and its marks are the means around their 10% and 90% points. Its count includes its share of the bonds, so a formally empty shell has one too.", "Energies are from the valence-band top, and states are counted down to −12 eV, or −17 for Sn 5s. A shell may have gaps between its marks, so its centre is a mean and needn't be a level. Weight in a distant band can pull a mark far out, and the centre too.", "The U lowers the filled states of the shell that it acts on and raises the empty ones, so these figures depend on its size.", "The shares of the highest filled and the lowest empty state are means over any states that are degenerate with them. Those within 0.3 eV can differ, since a flatter band nearby can outweigh that state.", "The rest of the states lies in shells that aren't named, such as most elements' outer s, or in no orbital, as between the atoms. Most metals' empty p shells aren't projected on, so their neighbours' counts and shares take in part of that weight.", "These states are calculated without spin–orbit coupling, which would split Sn 5p.", "The remaining notes are on the crystal's structure and ground state.", "In our tests on oxides, the gap in r²SCAN with a U missed measured ones by 0.5 eV on average, and was about as often too wide as too narrow.", "r²SCAN+U can choose the wrong magnetic order, or give one to a crystal that really has none."], "caution": "Some of these results are doubtful; see the notes after them.", "values": {"filled_shells": {"Mn 3d": {"electrons_per_atom": 5.2, "centre_eV": -2.53, "lower_mark_eV": -5.7, "upper_mark_eV": -0.9}, "Fe 3d": {"electrons_per_atom": 5.8, "centre_eV": -6.19, "lower_mark_eV": -9.4, "upper_mark_eV": -1.8}, "Sn 5s": {"electrons_per_atom": 0.7, "centre_eV": -10.2, "lower_mark_eV": -12.2, "upper_mark_eV": -5.6}, "Sn 5p": {"electrons_per_atom": 0.9, "centre_eV": -7.9, "lower_mark_eV": -11.0, "upper_mark_eV": -4.7}, "P 3p": {"electrons_per_atom": 1.0, "centre_eV": -7.16, "lower_mark_eV": -9.4, "upper_mark_eV": -4.3}, "O 2p": {"electrons_per_atom": 5.0, "centre_eV": -5.0, "lower_mark_eV": -8.8, "upper_mark_eV": -2.5}}, "shares_within_0.3_eV_of_the_valence_band_top_percent": {"Fe 3d": 90, "O 2p": 5, "the rest": 4}, "shares_within_0.3_eV_of_the_conduction_band_bottom_percent": {"Fe 3d": 86, "O 2p": 10, "Sn 5s": 1, "P 3p": 1, "the rest": 2}, "shares_of_the_highest_filled_state_percent": {"Fe 3d": 90, "O 2p": 5, "the rest": 4}, "shares_of_the_lowest_empty_state_percent": {"Fe 3d": 83, "O 2p": 9, "Sn 5s": 4, "the rest": 3}, "other_spins_edge_below_the_valence_band_top_eV": 1.65, "other_spins_edge_above_the_conduction_band_bottom_eV": 0.06, "top_and_bottom_have_opposite_spins": true}, "structure": {"cell": {"a": 8.715, "c": 20.183}, "sites": [["Mn", "3a", 0, 0, 0.0032], ["Fe", "3a", 0, 0, 0.1959], ["Fe", "3a", 0, 0, 0.5026], ["Fe", "3a", 0, 0, 0.6955], ["Sn", "3a", 0, 0, 0.3492], ["Sn", "3a", 0, 0, 0.8482], ["P", "9b", 0.0278, 0.3633, 0.7636], ["P", "9b", 0.0317, 0.6689, 0.2665], ["O", "9b", 0.0179, 0.2049, 0.1555], ["O", "9b", 0.0045, 0.7841, 0.6641], ["O", "9b", 0.0036, 0.1768, 0.7788], ["O", "9b", 0.0001, 0.8325, 0.2738], ["O", "9b", 0.1108, 0.4413, 0.6985], ["O", "9b", 0.147, 0.6897, 0.2071], ["O", "9b", 0.1659, 0.5005, 0.0912], ["O", "9b", 0.16, 0.6721, 0.5841]], "relaxed_in": "r²SCAN+U (U = 1.7 eV on Mn and 2.5 eV on Fe)", "starting_structure": "a calculated one from the Materials Project"}, "ground_state": {"method": "r²SCAN+U", "program": "our DFT code", "energy_above_hull_meV_per_atom": 88, "magnetic_order": "ferrimagnetic"}, "notes_on_the_results": {"notes": ["What a shell has below the lowest energy that is counted, as in the 2s bands of N, O and F, is left out, so its count can be short. That limit may run through a band here, so the marks and centres of Sn 5p may depend on it.", "The remaining notes are on the crystal's structure and ground state.", "The electrons with a U may settle in several states, and this is the lowest that a search found in this cell."]}, "run_times": {"this_property": ["Our DFT code, r²SCAN+U single point with density of states (36 atoms, 4×4×4 k-mesh, 8×8×8 k-mesh for the density of states, spin-polarised): 3.9 min on 16 vCPUs (AMD EPYC)."]}}